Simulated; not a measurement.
{"material": "BiBrTe on arsenene", "family": "stacked monolayers of unlike semiconductors", "design": {"first": "arsenene", "second": "BiBrTe"}, "what": "The band offsets of one monolayer on another. The barrier for an electron is the second sheet's conduction edge less the first's, and for a hole the first's valence edge less the second's. Where a sheet's two faces are of different elements, the one named last faces the other sheet. A polar sheet's free structure may be given either way up. No sheet's stability was tested. Structures are Cartesian, in Å.", "method": "The programs are VASP 6.6.1 (our patched build r9) and our DFT code, both without spin polarisation. Each free sheet is relaxed in r²SCAN+rVV10 in VASP, within its structure type, after a rough relaxation in PBEsol. Its band edges against the vacuum are from HSE06 in VASP, plus a shift by spin–orbit coupling. Its r²SCAN edges, which are given for comparison, are also VASP's, without the coupling. For arsenene, the spin–orbit shift is from r²SCAN in VASP. For BiBrTe, the spin–orbit shift is the difference between HSE06's bands with and without the coupling, in our DFT code. That sheet's bands are then interpolated onto a finer k-mesh, with the help of r²SCAN's bands with the coupling, also from our DFT code. The rise in the vacuum level across BiBrTe is from HSE06 in VASP, plus what the coupling adds to it in our DFT code's HSE06. A slightly strained common cell gives the spacing, the binding and the dipole that joining makes, which is added to the offsets. The stack is relaxed in r²SCAN+rVV10 in VASP, with no dipole correction, and then in our DFT code, with a dipole correction, to forces of 0.03 eV/Å. Its binding and dipole are from single points in r²SCAN+rVV10 in our DFT code, with a dipole correction and without spin–orbit coupling. The common cell stands for a twisted or incommensurate stack, on which the spacing and binding depend. The sheets' mixing of states and screening of each other are left out, as are excitons, and an alloy is one ordered cell. The check against measurements used only VASP, with spin–orbit shifts from r²SCAN, so the steps in our DFT code are untested against measurement.", "check_against_measurements": {"summary": "No barrier for electrons was scored against a measurement in this family. Five between dichalcogenides of Mo, W or Pt were missed by 0.07 eV on average (Baranowski 2017, Li 2021, Catanzaro 2023, Zhao 2024, Zhang 2025). The one that was found for another sheet, from MoS₂ into BN, is converted from two measurements for holes that disagree (Xing 2020, Huberich 2026), and the calculation is 1.3 eV under their mean. The barrier for holes failed its check, mostly through doubtful measurements that it missed by up to 2.8 eV, as from WSe₂ into SnS₂ (Zribi 2019). It was 0.4 to 0.5 eV too small into BN from three dichalcogenides (Ulstrup 2019, Sushko 2020, Magorrian 2022), and 0.4 too large from MoSe₂ into PbI₂ (Xiao 2020). From WS₂ into GaS it is 0.97 eV, against 0.58 for stoichiometric GaS and 0.92 for a sulphur-poor film (Lu 2021). The least change below is a guess from those misses. No binding energy was checked.", "properties": {"barrier for electrons": {"bar": "unchecked", "least_change_taken_as_resolved": "0.6 eV"}}, "failed": {"barrier for holes": "an error in a change of 1.12 eV, against a bar of 0.35 and 1.07 for predicting no change, mostly through three doubtful measurements among nine"}}, "caution": "Some of these results are doubtful; see the notes after them.", "first": {"name": "arsenene", "formula": "As", "structure_type": "a buckled honeycomb", "edges_against_the_facing_vacuum_eV": {"r2SCAN": {"valence": -5.662, "conduction": -3.724}, "HSE06": {"valence": -5.839, "conduction": -3.596}, "HSE06_with_spin_orbit_shift": {"valence": -5.713, "conduction": -3.596}}, "edges_in_this_cell's_zone": ["Γ", "0.68 Å⁻¹ from Γ"], "gap_eV": 2.117, "least_direct_gap_eV": 2.726, "vacuum_rise_from_far_to_facing_side_eV": 0.0, "before_relaxing": {"symbols": ["As", "As"], "cell": [[3.5224, 0.0, 0.0], [-1.7612, 3.050488, 0.0], [0.0, 0.0, 15.236379]], "positions": [[0.0, 0.0, 7.0], [0.0, 2.033659, 8.236379]]}, "relaxed": {"symbols": ["As", "As"], "cell": [[3.564019, 0.0, 0.0], [-1.78201, 3.086531, 0.0], [0.0, 0.0, 15.377451]], "positions": [[0.0, 0.0, 7.0], [0.0, 2.057687, 8.377451]]}}, "second": {"name": "BiBrTe", "formula": "BiTeBr", "structure_type": "octahedra, like CdI₂", "edges_against_the_facing_vacuum_eV": {"r2SCAN": {"valence": -5.971, "conduction": -3.974}, "HSE06": {"valence": -6.179, "conduction": -3.907}, "HSE06_with_spin_orbit_shift": {"valence": -5.849, "conduction": -4.624}}, "edges_in_this_cell's_zone": ["0.24 Å⁻¹ from Γ", "Γ"], "gap_eV": 1.226, "least_direct_gap_eV": 1.325, "vacuum_rise_from_far_to_facing_side_eV": -1.069, "before_relaxing": {"symbols": ["Br", "Bi", "Te"], "cell": [[4.0326, 0.0, 0.0], [-2.0163, 3.492334, 0.0], [0.0, 0.0, 17.483081]], "positions": [[0.0, 2.328223, 7.0], [0.0, 0.0, 8.591157], [2.0163, 1.164111, 10.483081]]}, "relaxed": {"symbols": ["Br", "Bi", "Te"], "cell": [[4.280194, 0.0, 0.0], [-2.140097, 3.706757, 0.0], [0.0, 0.0, 17.579722]], "positions": [[-0.0, 2.471171, 7.0], [-0.0, 0.0, 8.828595], [2.140097, 1.235586, 10.579722]]}}, "alignment": "type II, with electrons in BiBrTe and holes in arsenene, 1.06 eV apart", "barriers_from_first_into_second_eV": {"electron": -1.061, "hole": 0.169}, "stack": {"principal_strains": [[-0.0004, -0.0004], [0.0004, 0.0004]], "spacing_A": 3.566, "rigid_binding_meV_per_A2": 12.33, "rise_of_second_sheet_by_the_dipole_eV": -0.033, "before_relaxing": {"symbols": ["As", "As", "As", "As", "As", "As", "As", "As", "As", "As", "As", "As", "As", "As", "As", "As", "As", "As", "As", "As", "As", "As", "As", "As", "As", "As", "Br", "Bi", "Te", "Br", "Bi", "Te", "Br", "Bi", "Te", "Br", "Bi", "Te", "Br", "Bi", "Te", "Br", "Bi", "Te", "Br", "Bi", "Te", "Br", "Bi", "Te", "Br", "Bi", "Te"], "cell": [[12.845419, 0.0, 0.0], [-6.42271, 11.124458, 0.0], [0.0, 0.0, 22.440173]], "positions": [[-2.964328, 10.268731, 7.0], [-1.482165, 8.842518, 8.377451], [0.494054, 9.413003, 7.0], [1.976218, 7.986791, 8.377451], [3.952436, 8.557276, 7.0], [5.4346, 7.131063, 8.377451], [7.410819, 7.701548, 7.0], [8.892982, 6.275336, 8.377451], [-1.976219, 6.845821, 7.0], [-0.494055, 5.419608, 8.377451], [1.482164, 5.990093, 7.0], [2.964327, 4.56388, 8.377451], [4.940546, 5.134365, 7.0], [6.422709, 3.708153, 8.377451], [8.398928, 4.278638, 7.0], [9.881091, 2.852425, 8.377451], [-0.988109, 3.42291, 7.0], [0.494054, 1.996698, 8.377451], [2.470273, 2.567183, 7.0], [3.952436, 1.14097, 8.377451], [5.928655, 1.711455, 7.0], [7.410818, 0.285243, 8.377451], [9.387037, 0.855728, 7.0], [4.446491, 10.553973, 8.377451], [0.0, 0.0, 7.0], [-4.940547, 9.698246, 8.377451], [-1.830904, 6.350255, 15.440173], [-3.971807, 7.586306, 13.611578], [8.873613, 5.114204, 11.860451], [2.450903, 6.350255, 15.440173], [0.31, 7.586306, 13.611578], [0.31, 5.114204, 11.860451], [6.732709, 6.350255, 15.440173], [4.591806, 7.586306, 13.611578], [4.591807, 5.114204, 11.860451], [0.31, 2.642102, 15.440173], [-1.830903, 3.878153, 13.611578], [11.014516, 1.406051, 11.860451], [4.591806, 2.642102, 15.440173], [2.450903, 3.878153, 13.611578], [2.450903, 1.406051, 11.860451], [8.873613, 2.642102, 15.440173], [6.73271, 3.878153, 13.611578], [6.73271, 1.406051, 11.860451], [-3.971807, 10.058408, 15.440173], [0.31, 0.17, 13.611578], [6.73271, 8.822356, 11.860451], [0.309999, 10.058408, 15.440173], [4.591806, 0.17, 13.611578], [-1.830903, 8.822356, 11.860451], [4.591806, 10.058408, 15.440173], [8.873613, 0.17, 13.611578], [2.450903, 8.822356, 11.860451]]}, "relaxed": {"symbols": ["As", "As", "As", "As", "As", "As", "As", "As", "As", "As", "As", "As", "As", "As", "As", "As", "As", "As", "As", "As", "As", "As", "As", "As", "As", "As", "Br", "Bi", "Te", "Br", "Bi", "Te", "Br", "Bi", "Te", "Br", "Bi", "Te", "Br", "Bi", "Te", "Br", "Bi", "Te", "Br", "Bi", "Te", "Br", "Bi", "Te", "Br", "Bi", "Te"], "cell": [[12.845419, 0.0, 0.0], [-6.42271, 11.124458, 0.0], [0.0, 0.0, 22.69562]], "positions": [[-2.974329, 10.353501, 7.033243], [-1.44076, 8.864067, 8.267917], [0.545687, 9.470048, 6.930981], [1.937647, 8.008796, 8.362202], [4.005844, 8.593774, 7.143148], [5.447008, 7.174942, 8.568131], [7.393449, 7.760431, 7.14897], [8.960169, 6.355402, 8.439459], [-1.997251, 6.86855, 6.920441], [-0.509653, 5.51263, 8.358632], [1.51447, 5.980528, 7.016924], [2.933503, 4.626335, 8.532736], [4.9598, 5.161407, 7.216684], [6.445451, 3.738306, 8.592974], [8.391249, 4.307875, 7.173549], [9.887812, 2.907244, 8.559594], [-0.991895, 3.417269, 7.145791], [0.497402, 2.060768, 8.590075], [2.474571, 2.597833, 7.199479], [3.992909, 1.142763, 8.506185], [5.961538, 1.779406, 7.154498], [7.412424, 0.251999, 8.45084], [9.433688, 0.89483, 7.187686], [4.447045, 10.561655, 8.581501], [12.852403, 0.05146, 7.232287], [-4.864378, 9.740159, 8.513436], [-1.839964, 6.319294, 15.610596], [-3.988764, 7.544914, 13.80028], [8.847622, 5.058679, 12.0583], [2.418294, 6.312691, 15.626814], [0.299155, 7.551461, 13.78751], [0.321238, 5.068203, 12.047349], [6.711234, 6.334084, 15.640996], [4.579665, 7.554842, 13.814234], [4.590665, 5.076177, 12.070022], [0.294987, 2.591795, 15.622767], [-1.839269, 3.837731, 13.79501], [11.005404, 1.373207, 12.038073], [4.578249, 2.584849, 15.643378], [2.439734, 3.841095, 13.816041], [2.43401, 1.371801, 12.052009], [8.888878, 2.612999, 15.631477], [6.718735, 3.840276, 13.83436], [6.705616, 1.392898, 12.059079], [-3.992071, 10.014482, 15.618498], [0.292686, 0.133154, 13.794659], [6.706373, 8.775804, 12.048394], [0.305978, 10.019886, 15.6124], [4.571103, 0.132353, 13.803607], [-1.8582, 8.783821, 12.046978], [4.567109, 10.036347, 15.622513], [8.860462, 0.139924, 13.795693], [2.448412, 8.800411, 12.048219]]}}, "notes_on_the_results": {"warnings": ["One barrier is too near zero for this method to settle the type of alignment.", "In this cell arsenene ripples by 0.3 Å from crest to trough, in r²SCAN+rVV10. The spacing is between the faces' mean heights, and the binding is against the sheets held in that shape."]}, "run_times": ["HSE06 bands of a free sheet in our DFT code, on 12×12 k-points (3 atoms): 24 s on 16 vCPUs (Intel Xeon).", "HSE06 bands of a free sheet with spin–orbit coupling in our DFT code, on 12×12 k-points (3 atoms): 322 s on 16 vCPUs (AMD EPYC).", "r²SCAN bands of a free sheet with spin–orbit coupling in our DFT code, on 24×24 k-points (3 atoms): 55 s on 16 vCPUs (Intel Xeon).", "relaxation in r²SCAN+rVV10, in our DFT code (53 atoms): 81 s on 8 vCPUs (AMD EPYC).", "single point in r²SCAN+rVV10, in our DFT code, 3 runs (26 to 53 atoms): 15 to 25 s each on 8 vCPUs (AMD EPYC)."]}